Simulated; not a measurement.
{"formula": "TiMnSi4", "space_group": "P2", "property": "electric field gradients and quadrupole couplings", "method": {"name": "r²SCAN", "program": "dft", "known_error": "In our tests on 74 crystals, none a known magnet or with a U, 83 quadrupole couplings lay typically 10% from the measured ones, but small ones can be far off, and in four salts with nearly degenerate d orbitals Fe's Mössbauer splittings were mostly 1.6 to 3 times too large."}, "notes": ["The gradients are for atoms at rest. Vzz is the tensor's principal value of largest size. A coupling is the size of eQVzz/h, for the isotope's tabulated quadrupole moment Q (Stone, IAEA, INDC(NDS)-0833, 2021). A site's number counts its element's sites in the structure's order.", "The gradients are those of the magnetic state, whose order, uneven filling of the orbitals or slight distortion can give a site a gradient or an asymmetry that the structure's symmetry forbids. Where it makes a site's atoms differ, the largest is given. An NQR line leaves out the hyperfine field of that order, which would split it.", "The remaining notes are on the crystal's structure and ground state.", "r²SCAN can give a metal moments that are too large, or that the real one lacks, and can choose the wrong order."], "values": {"sites": {"Ti1": {"Vzz_1e21_V_per_m2": -1.37, "asymmetry": 0.2, "isotope": "49Ti", "quadrupole_coupling_size_MHz": 8.2, "highest_NQR_line_MHz": 1.75}, "Ti2": {"Vzz_1e21_V_per_m2": -2.19, "asymmetry": 0.56, "isotope": "49Ti", "quadrupole_coupling_size_MHz": 13.1, "highest_NQR_line_MHz": 2.72}, "Ti3": {"Vzz_1e21_V_per_m2": -2.69, "asymmetry": 0.19, "isotope": "49Ti", "quadrupole_coupling_size_MHz": 16.1, "highest_NQR_line_MHz": 3.43}, "Mn1": {"Vzz_1e21_V_per_m2": 1.67, "asymmetry": 0.1, "Vzz_axis": "towards a neighbouring Si", "isotope": "55Mn", "quadrupole_coupling_size_MHz": 13.3, "highest_NQR_line_MHz": 3.99}, "Mn2": {"Vzz_1e21_V_per_m2": 1.65, "asymmetry": 0.56, "Vzz_axis": "towards a neighbouring Si", "isotope": "55Mn", "quadrupole_coupling_size_MHz": 13.2, "highest_NQR_line_MHz": 3.75}, "Mn3": {"Vzz_1e21_V_per_m2": 1.37, "asymmetry": 0.48, "Vzz_axis": "towards a neighbouring Si", "isotope": "55Mn", "quadrupole_coupling_size_MHz": 11.0, "highest_NQR_line_MHz": 3.16}, "Si1": {"Vzz_1e21_V_per_m2": -2.83, "asymmetry": 0.08}, "Si2": {"Vzz_1e21_V_per_m2": 1.3, "asymmetry": 0.73}, "Si3": {"Vzz_1e21_V_per_m2": 1.72, "asymmetry": 0.63}, "Si4": {"Vzz_1e21_V_per_m2": -3.92, "asymmetry": 0.09}, "Si5": {"Vzz_1e21_V_per_m2": 1.4, "asymmetry": 0.47}, "Si6": {"Vzz_1e21_V_per_m2": -2.93, "asymmetry": 0.15}}}, "structure": {"cell": {"a": 4.547, "b": 12.843, "c": 4.574, "beta": 119.17}, "sites": [["Ti", "1a", 0, 0, 0], ["Ti", "1a", 0, 0.4959, 0], ["Ti", "1c", 0.5, 0.6644, 0], ["Mn", "1b", 0, 0.3305, 0.5], ["Mn", "1b", 0, 0.834, 0.5], ["Mn", "1c", 0.5, 0.1639, 0], ["Si", "2e", 0.1728, 0.167, 0.3426], ["Si", "2e", 0.1749, 0.6664, 0.341], ["Si", "2e", 0.3359, 0.496, 0.6567], ["Si", "2e", 0.3354, 0.8314, 0.1737], ["Si", "2e", 0.3369, 0.998, 0.6638], ["Si", "2e", 0.342, 0.3288, 0.1692]], "relaxed_in": "r²SCAN", "starting_structure": "a calculated one from the Alexandria database"}, "ground_state": {"method": "r²SCAN", "program": "dft", "energy_above_hull_meV_per_atom": 88, "magnetic_order": "antiferromagnetic"}, "notes_on_the_results": {"notes": ["By Löwdin's projections, Mn1's d orbitals hold 6.00 electrons, and dxy + dx²−y² − (dxz + dyz)/2 − dz² is +0.06, with z along the axis of Vzz; Mn2's d orbitals hold 6.00 electrons, and dxy + dx²−y² − (dxz + dyz)/2 − dz² is +0.07, with z along the axis of Vzz; Mn3's d orbitals hold 5.99 electrons, and dxy + dx²−y² − (dxz + dyz)/2 − dz² is +0.04, with z along the axis of Vzz. These counts move charge from anions to cations, so they compare only between sites with like neighbours, and to about 0.03 electron. A positive imbalance makes Vzz more positive, but uneven p orbitals, which aren't counted, often outweigh it.", "At Ti1, Ti2, Ti3, Si1, Si2, Si3, Si4, Si5 and Si6, a coarser mesh of k-points may change the gradient by up to a quarter, or by 0.04 × 10²¹ V/m² where it is small."]}, "run_times": {"this_property": ["r²SCAN single point with electric field gradients, 2 runs (36 atoms, spin-polarised): 81 s (210 k-points) and 96 s (112 k-points) on 16 vCPUs (AMD EPYC).", "r²SCAN single point (36 atoms, 192 k-points, spin-polarised): 2.3 min on 16 vCPUs (AMD EPYC).", "Together these used 83 vCPU-minutes."]}}